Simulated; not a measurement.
{"formula": "Cs2WBr4F2", "space_group": "C2/m", "property": "orbital make-up of the electronic states", "method": {"name": "r²SCAN+U+rVV10 (U = 3 eV on W), with Löwdin's projections of the states", "program": "our DFT code", "known_error": "In our tests on eleven compounds of Cr to Ni, VASP's U, which acts on other orbitals than our DFT code's, gave the d states 1 to 9 points more of the valence edge, in one made the lowest empty state another band's, and moved the d states' centre up by up to 0.4 eV and the anion's p down by up to 0.6 in the five where those were compared, while another choice of orbitals often changes a share by 10 to 60% of itself."}, "notes": ["Our DFT code projects the states on free atoms' orbitals, made orthogonal by Löwdin's method, and our own script averages over energy, so counts and shares are approximate.", "A shell's centre is the mean energy of the middle 80% of its filled states, over all its element's atoms, and its marks are the means around their 10% and 90% points. Its count includes its share of the bonds, so a formally empty shell has one too.", "What a shell has below the lowest energy that is counted, as in the 2s bands of N, O and F, is left out, so its count can be short.", "Energies are from the valence-band top, and states are counted down to −12 eV, or −17 for Cs 5p. A shell may have gaps between its marks, so its centre is a mean and needn't be a level. Weight in a distant band can pull a mark far out, and the centre too.", "The U lowers the filled states of the shell that it acts on and raises the empty ones, so these figures depend on its size.", "The shares of the highest filled and the lowest empty state are means over any states that are degenerate with them. Those within 0.3 eV can differ, since a flatter band nearby can outweigh that state.", "The rest of the states lies in shells that aren't named, such as most elements' outer s, or in no orbital, as between the atoms. Most metals' empty p shells aren't projected on, so their neighbours' counts and shares take in part of that weight.", "The empty d shell of Cs isn't projected on, so the other atoms' shares take in part of that weight.", "These states are calculated without spin–orbit coupling, which would split Br 4p, Cs 5p and W 5d.", "The remaining notes are on the crystal's structure and ground state.", "The magnetic orders were compared without spin–orbit coupling, which is strong on W, and can change which is lowest.", "r²SCAN+U+rVV10 can choose the wrong magnetic order, or give one to a crystal that really has none."], "caution": "The crystal's structure or ground state is in some doubt; see the notes after the results.", "values": {"filled_shells": {"Cs 5p": {"electrons_per_atom": 6.0, "centre_eV": -7.48, "lower_mark_eV": -7.7, "upper_mark_eV": -6.9}, "W 5d": {"electrons_per_atom": 3.7, "centre_eV": -3.53, "lower_mark_eV": -6.0, "upper_mark_eV": -0.2}, "Br 4p": {"electrons_per_atom": 5.5, "centre_eV": -2.23, "lower_mark_eV": -4.2, "upper_mark_eV": -1.2}, "F 2p": {"electrons_per_atom": 5.6, "centre_eV": -4.83, "lower_mark_eV": -6.3, "upper_mark_eV": -3.3}}, "shares_within_0.3_eV_of_the_valence_band_top_percent": {"W 5d": 49, "Br 4p": 32, "F 2p": 17, "the rest": 2}, "shares_within_0.3_eV_of_the_conduction_band_bottom_percent": {"W 5d": 76, "F 2p": 13, "Br 4p": 8, "the rest": 3}, "shares_of_the_highest_filled_state_percent": {"W 5d": 46, "Br 4p": 37, "F 2p": 15, "the rest": 2}, "shares_of_the_lowest_empty_state_percent": {"W 5d": 77, "F 2p": 13, "Br 4p": 7, "the rest": 4}}, "structure": {"cell": {"a": 12.128, "b": 7.496, "c": 6.056, "beta": 103.25}, "sites": [["Cs", "4i", 0.3286, 0, 0.6623], ["W", "2a", 0, 0, 0], ["Br", "8j", 0.0948, 0.2434, 0.8083], ["F", "4i", 0.1307, 0, 0.2544]], "relaxed_in": "r²SCAN+U+rVV10 (U = 3 eV on W)", "starting_structure": "a calculated one from the Alexandria database"}, "ground_state": {"method": "r²SCAN+U+rVV10", "program": "our DFT code", "energy_above_hull_meV_per_atom": 27, "magnetic_order": "antiferromagnetic"}, "notes_on_the_results": {"notes": ["The highest energy at which Cs 5p holds most of the states is −7.31 eV, and the next band begins 0.90 eV above that.", "The remaining notes are on the crystal's structure and ground state.", "The electrons with a U may settle in several states, and this is the lowest that a search found in this cell.", "The gap in r²SCAN+U+rVV10 may be too narrow, but a U on Mo or W can also open a gap in a crystal that is really a metal."]}, "run_times": {"this_property": ["Our DFT code, r²SCAN+U+rVV10 single point with density of states (18 atoms, 36 k-points, 378-point k-mesh for the density of states, spin-polarised): 4.5 min on 16 vCPUs (Intel Xeon)."]}}